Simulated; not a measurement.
{"formula": "Cu3Mn(SeO3)4", "space_group": "P-1", "property": "effective masses", "method": {"name": "r²SCAN+U without spin–orbit coupling or phonons, as the bare bands' conductivity masses, averaged over each edge's carriers at 300 K", "program": "The DFT code and BoltzTraP2 26.3.1"}, "notes": ["A carrier's mass is the harmonic mean over directions.", "The distance to the next band is the least at one k-point, among the states within 0.1 eV of the edge.", "A density-of-states mass is that of one band with both spins which would hold as many carriers.", "The moments are held in their order, which a real crystal may have lost at 300 K. Another order, even of nearly the same energy, can halve or double a heavy mass.", "These masses can depend strongly on the U, and with the same U two codes differed by a quarter in one of our tests. Real carriers in such a crystal may hop as small polarons, which are left out.", "Coordinates of k are in the reciprocal axes of the conventional cell.", "The remaining notes are on the crystal's structure and ground state.", "r²SCAN binds monovalent Cu in oxides too weakly against divalent Cu and the metal, by about 0.1 eV for each Cu atom in our test against measurement. So it makes Cu₂O unstable against CuO and Cu, though the real one is stable.", "r²SCAN+U can choose the wrong magnetic order, or give one to a crystal that really has none."], "caution": "Some of these results are doubtful; see the notes after them.", "structure": {"cell": {"a": 5.282, "b": 6.053, "c": 7.421, "alpha": 90.17, "beta": 91.37, "gamma": 91.6}, "sites": [["Cu", "1a", 0, 0, 0], ["Cu", "1b", 0, 0, 0.5], ["Cu", "1e", 0.5, 0.5, 0], ["Mn", "1h", 0.5, 0.5, 0.5], ["Se", "2i", 0.0053, 0.4568, 0.2429], ["Se", "2i", 0.4964, 0.0379, 0.7542], ["O", "2i", 0.0975, 0.2945, 0.0686], ["O", "2i", 0.1069, 0.3024, 0.4251], ["O", "2i", 0.1651, 0.0681, 0.7462], ["O", "2i", 0.3217, 0.5715, 0.7586], ["O", "2i", 0.3968, 0.8073, 0.4204], ["O", "2i", 0.4099, 0.7942, 0.0698]], "relaxed_in": "r²SCAN+U (U = 1.7 eV on Mn)", "starting_structure": "a calculated one from the Materials Project"}, "values": {"electron_mass_mₑ": 3.4, "electron_masses_by_direction_mₑ": {"along c": 1.5, "at 17° from [110]": 7.5, "at 10° from [1−10]": 18}, "electron_density_of_states_mass_mₑ": 3.5, "effective_density_of_conduction_states_at_300_K_per_cm3": 1.6e+20, "conduction_bottom_at": "Γ", "distance_to_the_next_conduction_band_of_its_spin_eV": 0.19, "distance_to_the_conduction_bottom_of_the_other_spin_eV": 2.87, "hole_mass_mₑ": 4.4, "hole_masses_by_direction_mₑ": {"at 19° from c": 2.1, "at 23° from the normal to the bc plane": 7.1, "at 13° from b": 16}, "hole_density_of_states_mass_mₑ": 5.0, "effective_density_of_valence_states_at_300_K_per_cm3": 2.8e+20, "valence_top_at": "zone-boundary point k = (0, 0, 0.5)", "distance_to_the_next_valence_band_of_its_spin_eV": 0.76, "distance_to_the_valence_top_of_the_other_spin_eV": 0.81}, "ground_state": {"method": "r²SCAN+U", "program": "dft", "energy_above_hull_meV_per_atom": 26, "magnetic_order": "ferrimagnetic"}, "notes_on_the_results": {"notes": ["HSE06 puts the valence top at zone-boundary point k = (0, 0.5, −0.5), so the holes' masses may differ from these.", "The gap of these bands, 0.31 eV, is well under HSE06's, 1.89, but HSE06 can overstate the gaps of such compounds, so either may be the nearer.", "The real crystal may be a metal, without these band edges.", "The remaining notes are on the crystal's structure and ground state.", "The crystal has moments on Cu, which has no U, and in our tests on such compounds the gap in r²SCAN+U was typically a third of HSE06's."], "on_the_method": {"known_error": "We have no test on magnets or on bands as narrow as its electrons' and holes', whose masses depend strongly on the functional and the U, and whose real carriers often hop as small polarons."}}, "run_times": {"this_property": ["r²SCAN+U single point with band energies, 6 runs (20 atoms, 144 k-points, spin-polarised): from 23 s (bands at 2 k-points) to 84 s (bands at 320 k-points) on 16 vCPUs (AMD EPYC), summing to 5.2 min.", "BoltzTraP2, band interpolation and Boltzmann transport (20 atoms, 4 bands, 642 irreducible k-points): 12 s on 4 vCPUs (AMD EPYC).", "Together these used 84 vCPU-minutes."]}}